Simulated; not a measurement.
{"formula": "Pb2O3", "space_group": "P2_1/c", "property": "an insulator's quasiparticle gap, as photoemission measures it", "method": {"name": "G₀W₀, starting from the crystal as relaxed in r²SCAN", "program": "dft", "settings": {"start": "r²SCAN"}, "as_run": ["G₀W₀ from r²SCAN, by the DFT code, on the structure that r²SCAN relaxed in the DFT code, with the screening's full dependence on frequency and without spin–orbit coupling or phonons."], "by_quantity": ["band gap, least direct gap: G₀W₀ from r²SCAN"], "in_general": "One step of many-body perturbation theory corrects a starting functional's band edges for screened exchange and correlation. Excitons, phonons and spin–orbit coupling, which usually lower absorption edges, are left out. Started from r²SCAN it averaged 0.1 eV above 24 simple solids' measured gaps, and started from HSE06 0.3, scattering by 0.2. From r²SCAN, shallow filled d levels left gaps too narrow, by 1.4 eV in CuCl and 0.5 in ZnO, probably partly because our basis is incomplete. The DFT code calculates the quasiparticle levels. Our own scripts extrapolate them in plane waves and k-points, interpolate the corrections onto the crystal's denser bands, and for heavy atoms may estimate spin–orbit coupling from its effect in r²SCAN."}, "notes": ["G₀W₀ from r²SCAN, by the DFT code, on the structure that r²SCAN relaxed in the DFT code, with the screening's full dependence on frequency and without spin–orbit coupling or phonons."], "caution": "Some of these results are doubtful; see the notes after them.", "values": {"band_gap_by_G₀W₀_from_r²SCAN_in_eV": 2.21, "least_direct_gap_by_G₀W₀_from_r²SCAN_in_eV": 2.31, "excess_of_the_least_direct_gap_over_the_band_gap_by_G₀W₀_from_r²SCAN_in_eV": 0.1}, "structure": {"cell": {"a": 7.601, "b": 5.673, "c": 7.879, "beta": 113.02}, "sites": [["Pb", "4e", 0.0871, 0.2457, 0.1165], ["Pb", "4e", 0.3876, 0.7423, 0.8499], ["O", "4e", 0.0629, 0.0697, 0.3584], ["O", "4e", 0.1907, 0.5899, 0.551], ["O", "4e", 0.3677, 0.1272, 0.7621]], "relaxed_in": "r²SCAN", "starting_structure": "a calculated one from the Materials Project"}, "notes_on_the_results": {"notes": ["Band gap by G₀W₀: 2.21 eV, indirect, from a point near k = (0.06, 0.19, −0.06) to the zone-boundary point k = (0.5, 0, 0). The least direct gap is 2.31 eV, at the zone-boundary point k = (0.5, 0, 0). Here k is in the reciprocal axes of the conventional cell.", "In r²SCAN, G₀W₀'s two edge states lie 1.41 eV apart. With bare exact exchange in place of r²SCAN's exchange and correlation they would lie 7.3 eV apart, so screening takes back 5.1 eV. The quasiparticles' weights Z are 0.75 at the top and 0.77 at the bottom.", "Convergence: 24 k-points, with the screening and the empty bands cut off at 100 eV, give an unconverged 2.19 eV. Extrapolating the mesh, from 8 and 24 points, changes that by −0.01 eV. Extrapolating the basis, by runs with harder PAW files and cutoffs of up to 260 eV on a coarser mesh, and by a remainder that is fitted to higher cutoffs in small cells, changes it by +0.04 eV. An edge lies between the mesh's points, where the correction is interpolated. The numerical error is about ±0.06 eV, mostly from the basis.", "Spin–orbit coupling changes r²SCAN's gap by under 0.02 eV."], "on_the_method": {"caveats": ["An edge lies between the mesh's points, where the correction is interpolated. The numerical error is about ±0.06 eV, mostly from the basis."], "uncertainty_of_the_calculation": {"band gap": "0.06 eV"}}}, "run_times": {"this_calculation": ["G₀W₀@r²SCAN quasiparticle energies with their ground state, 4 runs (20 atoms): from 18 s (2 k-points, 802 bands, 100 eV screening cutoff) to 64 s (2 k-points, 1,629 bands, 165 eV screening cutoff) on 4 vCPUs (AMD EPYC), summing to 2.7 min.", "G₀W₀@r²SCAN quasiparticle energies with their ground state, 2 runs (20 atoms): 19 s (24 k-points, 802 bands, 100 eV screening cutoff) and 30 s (2 k-points, 3,101 bands, 260 eV screening cutoff) on 16 vCPUs (AMD EPYC).", "r²SCAN single point with band energies, 2 runs (20 atoms, 36 k-points): 14 s (bands at 2 k-points) and 16 s (bands at 8 k-points) on 4 vCPUs (AMD EPYC).", "r²SCAN+SOC single point with band energies (20 atoms, 36 k-points, with a search for the band edges over many further k-points): 13 s on 16 vCPUs (AMD EPYC).", "Together these used 29 vCPU-minutes."]}}